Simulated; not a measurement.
{"material": "amorphous Sb₂₂Te₅₉Se₁₉", "family": "selector and phase-change alloys", "design": {"base": "Te", "second": "Sb", "second_percent": 22, "third": "Se", "third_percent": 19, "fourth": null, "fourth_percent": 0}, "nominal_atomic_percent": {"Sb": 22.0, "Se": 19.0, "Te": 59.0}, "method": "A learned potential (a NEP) made 4 melts of about 100 atoms at 1400 K. The DFT code then cooled them on r²SCAN+rVV10's own forces, from 1200 to 300 K at 14 K/ps under 0.3 GPa, at Γ, with large-core PAW datasets, a cutoff of 300 eV, a smearing of 0.15 eV, steps of 10 fs and a loose convergence of the electrons. It then relaxed the atoms and the volume at 0 K, with its usual datasets. The load was chosen to bring six trial glasses near their measured densities when a learned potential cooled them. So fast a quench leaves more disorder than a real glass has, and the composition may really crystallise or unmix. The DFT code calculated the cells in r²SCAN+rVV10 at Γ, without spin. A cell counts as relaxed if no force is over 0.15 eV/Å. A learned potential proposes how the ions follow a strain or a field, and directions in which it slides are pinned. That can leave one cell's modulus a fifth too high. The moduli are Voigt's averages, an upper bound. Neighbours are counted within 0.4 Å of the sum of their covalent radii but not across four-membered rings, and their means are over the atoms. The mean bond length averages each kind of bond's median. The formation energy is from the elements' crystals, in the same build and at the same cutoff but on their own k-meshes, with no correction. The electrons' responses are plain r²SCAN's. ε∞ and the Born charges are by perturbation theory, on a shifted 2×2×2 mesh. The spectrum is the DFT code's, of independent electrons on a 2×2×2 mesh, with the empty bands raised by HSE06's shift. Tauc's line is fitted where α is 100,000 to 400,000 per cm. The index is at 1550 nm, from that spectrum alone. The index leaves out the defects' absorption, below the Tauc gap or under 0.25 eV in r²SCAN. From that cut up to the foot of the range of Tauc's fit, or to 0.2 eV above the cut if that is higher, ε₂ is capped by a curve of Tauc's form, (1 − cut/E)², which is scaled to meet the spectrum there, so that ε₂ falls to zero with no step. That shape is a choice. The index's standard error holds the cut and the cap still. A nearly gapless cell's index can be a fifth from the others'. The gap between a cell's HSE06 levels is left out where its gap at Γ in r²SCAN+rVV10 is under 0.25 eV, as such a cell may have a lower state with spin. In plain r²SCAN the mean gap of the cells whose HSE06 gaps are given is 0.55 eV at Γ, but 0.41 eV on the spectrum's mesh, so a gap at Γ can overstate a cell's band gap.", "check_against_measurements": "None of these values has been checked against measurements.", "density_g_per_cm3": {"mean": 5.59, "standard_error": 0.025, "cells": 4}, "youngs_modulus_gpa": null, "refractive_index": {"mean": 4.316, "standard_error": 0.045, "cells": 4}, "static_dielectric_constant": {"mean": 34.102, "standard_error": 1.212, "cells": 3}, "tauc_gap_ev": {"mean": 0.746, "standard_error": 0.054, "cells": 4}, "mean_coordination": {"mean": 2.39, "standard_error": 0.017, "cells": 4}, "mean_bond_length_angstrom": {"mean": 2.775, "standard_error": 0.007, "cells": 4}, "formation_energy_ev_per_atom": {"mean": 0.008, "standard_error": 0.004, "cells": 4}, "reuss_lower_bound_on_youngs_modulus_gpa": null, "neighbours": {"Sb": {"Sb": {"number": 0.045, "median_distance_angstrom": 2.917}, "Se": {"number": 1.227, "median_distance_angstrom": 2.632}, "Te": {"number": 1.841, "median_distance_angstrom": 2.872}}, "Se": {"Sb": {"number": 1.421, "median_distance_angstrom": 2.632}, "Se": {"number": 0.026, "median_distance_angstrom": 2.386}, "Te": {"number": 0.566, "median_distance_angstrom": 2.61}}, "Te": {"Sb": {"number": 0.686, "median_distance_angstrom": 2.872}, "Se": {"number": 0.182, "median_distance_angstrom": 2.61}, "Te": {"number": 1.373, "median_distance_angstrom": 2.819}}}, "spectrum": {"note": "Near and below the gap it includes the defect states that so fast a quench leaves. There one cell's transition can dominate, and so coarse a mesh can exaggerate it.", "photon_energy_ev": [0.2, 0.7, 1.2, 1.7, 2.2, 2.7, 3.2, 3.7], "epsilon_2": [0.0, 1.89, 6.525, 12.202, 17.729, 19.358, 16.943, 13.617]}, "each_cells_hse06_gap_between_levels_at_gamma_ev": [0.73, 0.753, null, 0.965], "hse06_shift_of_the_spectrum_ev": 0.309, "each_cells_refractive_index": [4.369, 4.406, 4.282, 4.203], "notes_on_the_results": {"why_null": "Values of youngs_modulus_gpa and reuss_lower_bound_on_youngs_modulus_gpa that aren't known to be sound are left out.", "remarks": ["Cell 3 gave no response to a field. Its gap in r²SCAN is under 0.25 eV, at Γ or on a 2×2×2 mesh, which is too narrow for a response to a field.", "HSE06's highest filled and lowest empty levels at Γ may be a defect's.", "HSE06's shift is how much further apart it puts the six levels on each side of the gap, on average, than r²SCAN does.", "Tauc's line is fitted to the cells' mean r²SCAN spectrum of independent electrons, raised by HSE06's shift, where α is 100,000 to 400,000 cm⁻¹.", "The cells that have a spectrum have a mean density of 5.590 g/cm³.", "These cells' mean spectrum absorbs at the index's wavelength (α is about 20,000 cm⁻¹, before any cap), so that figure is the real part.", "The index depends on the place and the shape of its cut. With a linear ramp from 0.2 eV below the cut to 0.2 eV above it, in place of the cap, it would be 4.333."]}, "run_times": ["melt and quench on a learned NEP in LAMMPS, and an anneal on PET-MAD-S 1.6, of which only 4 hot melts are used here, 6 runs (100 atoms): 674 to 760 s each on 4 vCPUs (Intel Xeon).", "r²SCAN+rVV10 dynamics in the DFT code, for one of a quench's four stages, 16 runs (100 atoms): 169 to 309 s each on one H100.", "r²SCAN+rVV10 relaxation, 4 runs (100 atoms): 95 to 129 s each on 8 vCPUs (AMD EPYC).", "r²SCAN optical spectrum and HSE06 levels in the DFT code, 4 runs (100 atoms): 142 to 420 s each on 16 vCPUs (AMD EPYC, Intel Xeon).", "r²SCAN+rVV10 elastic constants in the DFT code, with the ions' moves proposed by the learned potential PET-MAD-S 1.6, 4 runs (100 atoms): 246 to 499 s each on 16 vCPUs (AMD EPYC, Intel Xeon).", "r²SCAN response to a field in the DFT code, 3 runs (100 atoms): 26 to 38 s each on one H100.", "r²SCAN+rVV10 force constants in the DFT code, along moves proposed by the learned potential PET-MAD-S 1.6, 3 runs (100 atoms): 184 to 264 s each on 16 vCPUs (AMD EPYC, Intel Xeon)."]}